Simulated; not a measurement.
{"material": "Y on In₂AsP(001)", "family": "semiconductors under one contact", "design": {"semiconductor": "In2AsP", "face": "(001)", "contact": "Y"}, "name": "Y on In₂AsP(001)", "semiconductor": "In2AsP", "semiconductor_face": "(001)", "contact": "Y", "contact_structure": "hcp", "contact_space_group": "P6_3/mmc", "spin": "none, so any magnetic order is left out", "terminating_element": null, "segregated_element": null, "method": "Periodic cells of alternating semiconductor and contact, each with two interfaces and its own orientation of the contact, which takes the strain. The learned potential PET-MAD chose each cell's endings and arrangement. Our DFT code then relaxed all but the semiconductor's middle in r²SCAN (PAW, 480 eV). A barrier joins r²SCAN's Fermi level to the bulk's HSE06 band edges through the electrostatic potential in that middle, with spin–orbit coupling in the valence edge. It and the interface energy are means of the cell's two interfaces. The interface energy is against the bulk semiconductor and the strained contact, whose strain energy is the learned potential's, at the chemical potentials given, which are in the middle of any range that is left free, and against the pure element for any added atoms. That with no reservoir has each cell at the potentials that favour it least, of those that the two crystals allow with the difference between the two mixed elements held as given. A relaxation has settled once its forces are under 0.12 eV/Å and the next step promises under 0.03 eV, or once they are under 0.35 eV/Å and two steps have gained under 0.03 eV.", "check_against_measurements": {"summary": "The calculated electron barriers were compared with 84 published values, for cleanly laid metals and a few silicides on 16 semiconductors, and their difference between two semiconductors under one contact was 0.42 eV off (root mean square), or 0.38 eV without two partly finished cases. Diamond, SiC, GaN and ZnO were then set aside, as their barriers had been 0.6 to 1.2 eV off in separate checks of changing the contact, and on the other eleven it was 0.30 eV off, against 0.58 eV for predicting none, with barriers that were 0.16 eV too low on average, and nearly 0.4 eV on ZnS, ZnTe and CdTe. The difference between two contacts on one III–V crystal was worse than predicting none, and so was that between two nitrides or other such compounds on Si or Ge. On Ge, counting a later comparison, six of the seven contacts that were calculated under 0.35 eV measure 0.49 to 0.60. The ordered alloys, InAs, GaSb, AlSb, AlP, BP, BAs, BeTe, CdSe, the polar faces of CdS, compound contacts on any of these but Si and Ge, hole barriers, interface energies and the effect of changing the face are unchecked.", "properties": {"electron barrier": {"bar": "missed, with an error in a change of 0.42 eV, against a bar of 0.40 and 1.50 for predicting no change, once two partly finished cases are counted", "least_change_taken_as_resolved": "0.45 eV"}}, "failed": {"a barrier's change between two contacts on one III–V crystal": "an error in a change of 0.22 eV, against a bar of 0.40 and 0.17 for predicting no change", "a barrier's change between two nitrides or other such compounds on Si or Ge": "an error in a change of 0.36 eV, against a bar of 0.40 and 0.26 for predicting no change"}}, "notes": ["arsenic's chemical potential is against its layers as r²SCAN relaxed them, which lie much further apart than in grey arsenic", "every interface is clean and at 0 K; the search lets the outer 3 to 4 Å of each crystal mix, which for a reactive metal can take up most or all of the contact, as that may be only 11 Å thick", "the search is short and can miss the lowest arrangement, and the barriers have no image lowering or band bending", "the k-mesh is shifted to leave out the zone's centre, so states at a band's very edge aren't sampled; a negative barrier means that the Fermi level lies in the band, and its size is rough", "VASP supplied the band edges' small steps from the k-mesh to the true extrema, and the spin–orbit shift", "the two mixed elements' chemical potentials differ as the energies of formation of InAs and InP do, or as nearly as the contact allows", "In₂AsP is an ordered crystal, which stands for the alloy with equal parts"], "caution": "Some of these results are doubtful; see the notes after them.", "electron_barrier_eV": -0.41, "hole_barrier_eV": 1.16, "hse06_band_gap_eV": 0.75, "interface_energy_J_per_m2": -3.67, "interface_energy_with_no_reservoir_J_per_m2": -3.29, "values_are": "means over the cells", "cells_without_a_result": 0, "barrier_standard_error_eV": 0.14, "barrier_standard_error_is": "from the 0.14 eV by which such a contact's cells usually scatter", "chemical_potentials_against_the_elements_eV": {"In": -0.37, "As": -0.39, "P": -0.37, "Y": 0.0}, "cells": [{"contact_face": "(0001)", "contact_strains_percent": [-2.2, -5.9], "area_angstrom2": 54.1, "formula": "As17In27P17Y23", "electron_barrier_eV": -0.41, "hole_barrier_eV": 1.16, "interface_energy_J_per_m2": -3.67, "depth_of_the_deepest_atom_whose_bonding_differs_from_the_bulks_angstrom": 4.5, "k_mesh": [6, 4, 1], "largest_force_eV_per_angstrom": 0.063, "relaxation_settled": true, "thickest_mixed_layer_angstrom": 7.7, "contact_atoms": 23, "contact_atoms_over_3.6_angstrom_from_the_semiconductors": 0, "structure_from_the_learned_potential": {"lattice_angstrom": [[4.247, 4.248, 0.0], [-8.495, 4.248, 0.0], [0.917, -1.798, 42.024]], "species": ["P", "Y", "Y", "Y", "Y", "P", "Y", "P", "P", "Y", "Y", "In", "As", "Y", "Y", "In", "In", "As", "As", "As", "In", "In", "In", "P", "P", "P", "In", "In", "In", "As", "As", "As", "In", "In", "In", "P", "P", "P", "In", "In", "In", "As", "As", "As", "In", "In", "In", "P", "P", "P", "In", "In", "In", "As", "As", "As", "In", "In", "In", "P", "P", "P", "Y", "In", "As", "Y", "Y", "Y", "As", "In", "In", "As", "P", "Y", "Y", "Y", "Y", "Y", "As", "Y", "Y", "Y", "Y", "Y"], "cartesian_positions_angstrom": [[3.863, 4.164, -18.797], [-2.907, 1.601, -18.365], [-5.983, 3.868, -18.152], [0.713, 2.49, -18.059], [-1.963, 4.7, -17.741], [-1.628, 2.436, -16.066], [-4.536, 8.128, -15.94], [-6.409, 5.966, -15.717], [-2.118, 6.485, -15.644], [-4.087, 4.232, -15.094], [0.267, 4.466, -15.131], [-1.04, 1.313, -13.356], [-3.673, 2.138, -13.035], [2.216, 2.27, -12.926], [-2.243, 6.711, -12.872], [-4.187, 4.521, -11.885], [-0.184, 3.969, -11.872], [-6.614, 4.327, -10.7], [2.232, 4.144, -10.663], [-2.17, 4.336, -10.267], [-2.112, 6.562, -8.891], [-6.373, 6.397, -8.949], [-2.132, 1.987, -8.967], [-4.247, 2.124, -7.501], [-4.247, 6.372, -7.501], [0.0, 2.124, -7.501], [-4.247, 4.248, -6.048], [0.0, 0.0, -6.048], [0.0, 4.248, -6.048], [-6.371, 4.248, -4.501], [2.124, 4.248, -4.501], [-2.124, 4.248, -4.501], [-2.124, 6.372, -2.952], [-6.371, 6.372, -2.952], [-2.124, 2.124, -2.952], [-4.247, 2.124, -1.5], [-4.247, 6.372, -1.5], [0.0, 2.124, -1.5], [-4.247, 4.248, -0.047], [0.0, 0.0, -0.047], [0.0, 4.248, -0.047], [-6.371, 4.248, 1.5], [2.124, 4.248, 1.5], [-2.124, 4.248, 1.5], [-2.124, 6.372, 3.048], [-6.371, 6.372, 3.048], [-2.124, 2.124, 3.048], [-4.247, 2.124, 4.501], [-4.247, 6.372, 4.501], [0.0, 2.124, 4.501], [-4.247, 4.248, 5.954], [0.0, 0.0, 5.954], [0.0, 4.248, 5.954], [-6.371, 4.248, 7.501], [2.124, 4.248, 7.501], [-2.124, 4.248, 7.501], [-2.157, 6.343, 9.186], [-6.441, 6.29, 8.952], [-2.127, 2.264, 9.016], [0.073, 6.091, 10.496], [-4.482, 6.459, 10.695], [0.154, 2.054, 10.792], [2.089, 4.291, 11.052], [-6.205, 4.712, 11.928], [-2.233, 4.601, 13.012], [-4.217, 2.436, 13.161], [-3.922, 6.896, 13.392], [-0.197, 2.669, 13.635], [2.153, 4.655, 13.781], [-6.063, 5.234, 15.381], [-2.871, 4.497, 15.612], [-5.128, 2.467, 15.937], [-0.439, 3.23, 16.309], [1.722, 5.437, 16.511], [-3.612, 7.196, 17.114], [1.1, 2.085, 18.15], [-4.602, 3.983, 18.324], [-1.417, 4.781, 18.404], [3.134, 4.337, 18.895], [0.762, 5.211, 20.638], [-0.371, 1.969, 21.16], [-2.448, 7.558, 20.669], [-3.057, 4.266, 21.728], [-5.482, 6.496, 20.929]]}, "structure_relaxed_in_r2scan": {"lattice_angstrom": [[4.247, 4.248, 0.0], [-8.495, 4.248, 0.0], [0.96, -1.806, 42.029]], "species": ["P", "Y", "Y", "Y", "Y", "P", "Y", "P", "P", "Y", "Y", "In", "As", "Y", "Y", "In", "In", "As", "As", "As", "In", "In", "In", "P", "P", "P", "In", "In", "In", "As", "As", "As", "In", "In", "In", "P", "P", "P", "In", "In", "In", "As", "As", "As", "In", "In", "In", "P", "P", "P", "In", "In", "In", "As", "As", "As", "In", "In", "In", "P", "P", "P", "Y", "In", "As", "Y", "Y", "Y", "As", "In", "In", "As", "P", "Y", "Y", "Y", "Y", "Y", "As", "Y", "Y", "Y", "Y", "Y"], "cartesian_positions_angstrom": [[3.781, 4.161, -18.748], [-2.861, 1.649, -18.362], [-6.007, 3.893, -18.143], [0.74, 2.503, -18.057], [-1.906, 4.762, -17.714], [-1.611, 2.48, -16.096], [-4.515, 8.165, -15.897], [-6.434, 5.994, -15.706], [-2.192, 6.452, -15.567], [-4.134, 4.142, -15.164], [0.268, 4.472, -15.136], [-1.018, 1.08, -13.163], [-3.6, 2.169, -13.031], [2.149, 2.168, -12.956], [-2.238, 6.653, -12.826], [-4.213, 4.488, -11.87], [-0.213, 3.957, -12.007], [-6.643, 4.306, -10.661], [2.172, 4.158, -10.647], [-2.143, 4.343, -10.292], [-2.106, 6.548, -8.907], [-6.362, 6.392, -8.968], [-2.139, 2.008, -8.99], [-4.247, 2.124, -7.501], [-4.247, 6.372, -7.501], [0.0, 2.124, -7.501], [-4.247, 4.248, -6.048], [0.0, 0.0, -6.048], [0.0, 4.248, -6.048], [-6.371, 4.248, -4.501], [2.124, 4.248, -4.501], [-2.124, 4.248, -4.501], [-2.124, 6.372, -2.952], [-6.371, 6.372, -2.952], [-2.124, 2.124, -2.952], [-4.247, 2.124, -1.5], [-4.247, 6.372, -1.5], [0.0, 2.124, -1.5], [-4.247, 4.248, -0.047], [0.0, 0.0, -0.047], [0.0, 4.248, -0.047], [-6.371, 4.248, 1.5], [2.124, 4.248, 1.5], [-2.124, 4.248, 1.5], [-2.124, 6.372, 3.048], [-6.371, 6.372, 3.048], [-2.124, 2.124, 3.048], [-4.247, 2.124, 4.501], [-4.247, 6.372, 4.501], [0.0, 2.124, 4.501], [-4.247, 4.248, 5.954], [0.0, 0.0, 5.954], [0.0, 4.248, 5.954], [-6.371, 4.248, 7.501], [2.124, 4.248, 7.501], [-2.124, 4.248, 7.501], [-2.146, 6.34, 9.22], [-6.452, 6.29, 8.975], [-2.092, 2.27, 9.041], [0.098, 6.029, 10.454], [-4.451, 6.465, 10.672], [0.174, 2.07, 10.84], [2.175, 4.302, 11.094], [-6.213, 4.762, 11.926], [-2.18, 4.529, 13.03], [-4.212, 2.446, 13.128], [-3.861, 6.834, 13.379], [-0.045, 2.625, 13.721], [2.2, 4.688, 13.818], [-6.073, 5.208, 15.385], [-2.91, 4.546, 15.628], [-5.166, 2.533, 15.886], [-0.495, 3.304, 16.346], [1.684, 5.52, 16.535], [-3.646, 7.21, 17.166], [1.071, 2.099, 18.114], [-4.626, 3.942, 18.378], [-1.48, 4.786, 18.44], [3.08, 4.376, 18.834], [0.74, 5.263, 20.626], [-0.451, 1.982, 21.06], [-2.452, 7.539, 20.754], [-3.123, 4.278, 21.811], [-5.498, 6.544, 20.891]]}}], "notes_on_the_results": {"notes": ["in cell 1 the two interfaces together are rich in the semiconductor's anions, as the search could choose among a face's endings and add atoms; a real contact with fewer to draw on could have another barrier", "in cell 1 none of the contact's atoms is clear of the semiconductor's, so the Fermi level is the reacted layer's, which needn't be a metal", "at electron barriers under 0.10 eV the Fermi level is inside r²SCAN's own conduction band, whose electrons may hold the barrier up", "in its cell the two crystals have mixed, so the interface isn't abrupt: the barrier there is that of the mixed layer found, and not of the contact's own crystal and face, and the interface energy includes the heat of that reaction, as far as this thin cell and short search let it go", "the search could add or remove atoms at the chemical potentials given, as if from a reservoir, and the interface energy includes what that gained; had the two crystals been their only source, with pure elements left over or the alloy's proportions shifted, the same cells would give −3.29 J/m², or less if those elements reacted in turn", "along (001) this ordered alloy is a stack of pure planes, and the search tried only three of each face's four endings, so which parent compound's layer meets the contact, and a surplus of up to a plane, may come from that limit or from only a slight preference"]}, "run_times": ["structure search with the learned potential PET-MAD, 2 runs (84 to 159 atoms): 425 to 467 s each on 16 vCPUs (Intel Xeon).", "r²SCAN relaxation in our DFT code (84 atoms): 99 s on 16 vCPUs (Intel Xeon).", "r²SCAN single point in our DFT code (84 atoms): 839 s on 16 vCPUs (Intel Xeon)."]}